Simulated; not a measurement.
{"formula": "ScPd2Zn9", "space_group": "R-3m", "property": "electric field gradients and quadrupole couplings", "method": {"name": "r²SCAN", "program": "our DFT code", "known_error": "In our tests on 74 crystals, 83 quadrupole couplings of various elements lay typically 10% from the measured ones, and within 25% four times in five, though small ones can be far off."}, "notes": ["The gradients are for atoms at rest. Vzz is the tensor's principal value of largest size. A coupling is the size of eQVzz/h, for the isotope's tabulated quadrupole moment Q (Stone, IAEA, INDC(NDS)-0833, 2021). A site's number counts its element's sites in the structure's order.", "The gradient at Pd is what is left of large parts that cancel. In our repeats of gradients over 0.3 × 10²¹ V/m² that passed our other checks, our DFT code's and VASP's sizes differed by over a quarter at 3 of 36 sites of Pd and 12 of 55 of Pt."], "caution": "Some of these results are doubtful; see the notes after them.", "structure": {"cell": {"a": 4.996, "c": 24.387}, "sites": [["Sc", "3a", 0, 0, 0], ["Pd", "6c", 0, 0, 0.1399], ["Zn", "3b", 0, 0, 0.5], ["Zn", "6c", 0, 0, 0.3336], ["Zn", "18h", 0.1632, 0.8368, 0.2453]], "relaxed_in": "r²SCAN", "starting_structure": "a calculated one from the Alexandria database"}, "values": {"sites": {"Sc": {"Vzz_1e21_V_per_m2": 0.98, "asymmetry": 0.0, "Vzz_axis": "along c", "isotope": "45Sc", "quadrupole_coupling_size_MHz": 5.23, "highest_NQR_line_MHz": 1.12}, "Pd": {"Vzz_1e21_V_per_m2": 1.49, "asymmetry": 0.0, "isotope": "105Pd", "quadrupole_coupling_size_MHz": 23.7, "highest_NQR_line_MHz": 7.11}, "Zn1": {"Vzz_1e21_V_per_m2": -4.06, "asymmetry": 0.0, "isotope": "67Zn", "quadrupole_coupling_size_MHz": 12.0, "highest_NQR_line_MHz": 3.59}, "Zn2": {"Vzz_1e21_V_per_m2": -1.6, "asymmetry": 0.0, "isotope": "67Zn", "quadrupole_coupling_size_MHz": 4.71, "highest_NQR_line_MHz": 1.41}, "Zn3": {"Vzz_1e21_V_per_m2": -2.03, "asymmetry": 0.32, "isotope": "67Zn", "quadrupole_coupling_size_MHz": 6.0, "highest_NQR_line_MHz": 1.77}}}, "ground_state": {"method": "r²SCAN", "program": "our DFT code", "energy_above_hull_meV_per_atom": 81, "magnetic_order": "none"}, "notes_on_the_results": {"notes": ["At Sc, a coarser mesh of k-points changes the gradient by 9%.", "At Pd, Zn1, Zn2 and Zn3, a coarser mesh of k-points may change the gradient by up to a quarter, or by 0.04 × 10²¹ V/m² where it is small."]}, "run_times": {"this_property": ["Our DFT code, r²SCAN single point with electric field gradients (12 atoms, 1,323 k-points): 13 s on 16 vCPUs (AMD EPYC).", "Our DFT code, r²SCAN single point with electric field gradients (12 atoms, 500 k-points): 18 s on 4 vCPUs (AMD EPYC).", "Together these used 4.7 vCPU-minutes."]}}